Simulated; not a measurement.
{"title": "Selective deposition: a molecule's loss from a full layer of SiMe₂(NMe₂)₂ [bis(dimethylamino)dimethylsilane] on bare cubic TaN(100), distorted, by heat", "notation": "A star marks what is bound to the surface. Where an atom or a bond is called the face's, it may be the layer's.", "scope": "Only a few sorts of loss were searched, and “the by-product” is whatever leaves the layer. The molecule's going back as it came isn't among them. What a scission leaves on the metal wasn't followed further.", "series": [{"series": "Selective deposition: a molecule's loss from a layer of SiMe₂(NMe₂)₂ [bis(dimethylamino)dimethylsilane] on each surface, by heat", "what_changes": "the surface"}, {"series": "Selective deposition: a molecule's loss from a layer of each inhibitor on bare cubic TaN(100), distorted, by heat", "what_changes": "the inhibitor"}], "method": {"slab": "The slab was cut from the bulk crystal, with 3 atomic layers. The lowest is held at the bulk's places. The best arrangements from annealing with the learned potential PET-MAD-S were at most 0.01 eV lower in DFT. It carries a layer of SiC₄H₁₂N and C₂H₆N from SiMe₂(NMe₂)₂, held by Si–N and N–Ta bonds (SiMe₂(NMe₂)₂ → SiC₄H₁₂N* + C₂H₆N*), with 2 in the cell, or 1.3 per nm². Learned potentials proposed that packing, and it's full by our own criterion. For each sort of loss up to three molecules were tried, from the half that the potential finds better held (or the nearest pairs, for a disulfide), and the easiest is given. A weaker one may go sooner, and the last ones later. For this record DFT relaxed all but the 32 held atoms of the slab's 150 (Ta₄₈Si₂C₁₂H₃₆N₅₂), in a periodic cell of 12.41 by 12.41 Å at 90° (1.54 nm²) that is 25 Å high.", "dft": "Plane-wave PAW DFT, with a cutoff of 510 eV (around which the plane waves fade out), a 3×3 mesh of k-points centred on Γ, Gaussian smearing of 0.2 eV and a dipole correction. Structures were converged on r²SCAN+rVV10's own forces, to 0.03 eV/Å unless a doubt says otherwise, by our optimiser, in which a learned potential only chooses the next point. Each energy is then a single point with a search for lower electronic states, magnetic ones included. The values in optB88-vdW, rev-vdW-DF2 and RPBE are such single points on r²SCAN+rVV10's structures, and not those methods' own minima or saddles. RPBE has no dispersion term, so can put a state that dispersion binds, as it does a large adsorbed molecule, far too high.", "search_for_reactions": "The sorts of reaction were chosen by rule, from the molecule's groups and the face's sites. Each was searched with the potential PET-MAD (PET-MAD-S 1.6, learned from r²SCAN without spin), with D3(BJ) added, from many conformers at a few sites of each kind, by climbing from half-made bonds and by driving them. It would flatten this face, so its forces on the face's atoms were shifted to vanish at DFT's structure. DFT followed the likeliest paths of the likeliest sorts, going by their tops and by how firmly their products are held. A product is its own path's, and a lower one may lie at another site. A saddle has a negative curvature in DFT, and was followed down on both sides. No barrier was searched for between the layer and a path's own start. A lower path, or another reaction altogether, may exist.", "warnings": "The optimiser's points go through the program's interface for dynamics, which can warn of a trajectory's energy whenever the search jumps to an unrelated structure. A real change of electronic state at a given structure shows against its single point, and is then listed as a doubt.", "states": "All of these are r²SCAN+rVV10's, unless a key names another method. An atom's number is its place in the cell, and a bonded neighbour is any atom within about 1.3 times the sum of the covalent radii, which at a saddle can be a mere contact. Energies count from the surface before the step, with any arriving gas far away. An imaginary wavenumber is from DFT's curvature along a direction that the optimiser's model gave, so its size is a lower limit. Atoms' moments are Hirshfeld's. The dipole is the whole cell's, and is positive where its positive end is on top. Lists of vibrations hold the other atoms still, and so can give a smaller imaginary one. Positions are those of the molecule and the atoms that hold it, with the vacuum along +z."}, "known_errors": ["This method's transition states missed our check against measurements: r²SCAN+rVV10 put 18 of 19, mostly of small molecules on silicon and metals, lower against the gas than experiments do, and was off by 0.38 eV on average (76% of their mean size, or 3.7 decades in a rate at 250 °C), and rev-vdW-DF2 by 0.30 eV (59%). A second check judged r²SCAN+rVV10's mean errors by pass marks that we fixed beforehand. Its measurements are mostly of small molecules, and its desorptions mostly of weakly bound ones, near 200 K. The 55 free-energy barriers to desorption from metals were 22% off, mostly too high, which passes, but is no better than guessing one value for all (rev-vdW-DF2 was 30% off, mostly too low, and misses). Without Au and Ag r²SCAN+rVV10's error is 32%, which would miss. The 31 on bare oxides and graphite were 18% off, which passes (rev-vdW-DF2 was 29% off, and misses). The 20 prefactors of desorption were 1.5 decades off, mostly too high, which only just passes, but is no better than guessing one value for all. The 16 free-energy barriers to a first reaction on metals were 26% off, mostly too low, which misses (rev-vdW-DF2 was 26% off, mostly too low, and misses). The 14 free-energy barriers to a layer's decomposition on metals were 51% off, mostly too high, which misses, and is no better than guessing one value for all (rev-vdW-DF2 was 50% off, and misses). The worst was four times too high, in a perfect layer that left its fragments no free site, and 3 more layers gave no value. The 10 chances that a precursor reacts at a collision were 4.2 decades off, too high in 8, which misses, and is no better than guessing one value for all (rev-vdW-DF2 was 4.0 decades off, too high in 8, and misses). About half of those references are our estimates from the dose that saturates a face, whereas the calculation is for its best site. The 12 chances that H₂ or CH₄ reacts at a collision with a metal were 1.6 decades off, too high in 12, which passes (rev-vdW-DF2 was 1.0 decades off, too high in 10, and passes). The 43 full layers' densities were 27% off, which misses. On metals the outcome was right for 42 of 43 molecules that react on heating, and 18 of 27 that leave whole, which misses. Another 5 of its slowest cases hadn't ended. No rate was checked for a precursor of Mo, Ru or Hf, on a native oxide, or for any precursor on a layer.", "Outside the rates, energies are electronic ones, extrapolated to no smearing, with no zero-point, thermal or entropy terms and no spin–orbit coupling. They hold for this slab and coverage, and the slab's size wasn't varied for this case.", "The layer is one small, perfect patch, and its neighbours' rearranging adds noise to every energy. A molecule beside a gap, a step or an earlier loss may go much sooner. One that has made further bonds to the face or to its neighbours, which this layer leaves out, may go much later.", "These are calculated steps on ideal slabs, and no forecast of whether or where a film grows, even where the methods agree. A rule that we built on such steps called 22 of 50 published cases of selective deposition rightly (44%), where always saying “no selectivity” gets 25.", "The TaN(100) slab isn't in its lowest form. The values here count from the slab as it was prepared, unless they say otherwise. We didn't test whether a state has taken a lower form.", "Our TaN(100) has only three planes, which may be too few. "], "doubts": ["Real cubic TaN has vacancies. This perfect, thin slab distorts, which lifts one top N in four and lowers the energy by about 0.17 eV for each top Ta. That pattern is this cell's, not a measured one, and an adsorbate can change it.", "Only the scission of one of each molecule's Si–C bonds was searched. Its other bonds may part far sooner.", "Some of these results are doubtful; see the notes after them."], "reactions": [{"sort": "Si–C scission", "equation": "C₄H₁₂NSi* → CH₃* + C₃H₉NSi*", "reacting_bonds": {"where_the_path's_search_began": "with the C brought to a Ta atom bonded to six N, for the first molecule that was tried", "bonds_to_break": ["Si124–C125"], "pairs_that_the_search_drew_together": ["C125–Ta74"], "bonds_free_to_break_or_stay": ["N134–Ta79"]}, "outcome": "One saddle was found on the path.", "doubts": ["Some of these results are doubtful; see the notes after them."], "values": [{"quantity": "energy of the highest saddle, from the surface before it", "eV": {"r²SCAN+rVV10": 1.56, "optB88-vdW": 1.55, "rev-vdW-DF2": 1.47, "RPBE": 1.67}, "agreement": "The slab's 3 methods with dispersion agree on the sign, and span 0.09 eV, or 6% of r²SCAN+rVV10's value. RPBE, without dispersion, has the same sign as r²SCAN+rVV10."}, {"quantity": "reaction energy with all the products on the surface, from the surface before it", "eV": {"r²SCAN+rVV10": 0.35, "optB88-vdW": 0.48, "rev-vdW-DF2": 0.48, "RPBE": 0.59}, "agreement": "The slab's 3 methods with dispersion agree on the sign, and span 0.13 eV, or 37% of r²SCAN+rVV10's value. RPBE, without dispersion, has the same sign as r²SCAN+rVV10."}], "notes": ["In optB88-vdW the atoms' moments differ much from r²SCAN+rVV10's in the surface before the step, the saddle and the path's end.", "In rev-vdW-DF2 the atoms' moments differ much from r²SCAN+rVV10's in the surface before the step, the saddle and the path's end.", "In RPBE the atoms' moments differ much from r²SCAN+rVV10's in the surface before the step and the path's end."], "states": [{"state": "the path's start", "is": "a minimum", "energy_eV": 0.0, "lengths_Å": {"Si124–C125": 1.86, "C125–Ta74": 4.43, "N134–Ta79": 2.4}}, {"state": "the saddle", "is": "a saddle", "energy_eV": 1.56, "lengths_Å": {"Si124–C125": 2.29, "C125–Ta74": 3.72, "N134–Ta79": 2.33}, "imaginary_wavenumber_per_cm": 263, "bonded_neighbours_Å": {"Ta74": "N116 2.09, N89 2.20, N86 2.22, N90 2.29, N85 2.31, N58 2.37", "Ta79": "N63 2.22, N91 2.26, N95 2.26, N94 2.27, N134 2.33, N90 2.34", "Si124": "N90 1.71, N134 1.84, C129 1.87, C125 2.29, Ta75 2.58", "C125": "H126 1.09, H127 1.09, H128 1.11, Si124 2.29, Ta75 2.37", "N134": "C135 1.47, C133 1.47, Si124 1.84, Ta79 2.33"}, "bader_charges_e": {"Ta74": 2.04, "Ta79": 1.78, "Si124": 2.44, "C125": -0.49, "N134": -1.45}, "moments_muB": {"cell": 1.58, "Ta74": 0.01, "Ta79": 0.02, "Si124": 0.0, "C125": 0.0, "N134": 0.0}, "work_function_eV": 2.27, "dipole_e_Å": 1.24, "other_bonds_since_the_reactants": "Ta75–Si124 and Ta75–C125 formed"}, {"state": "the path's end", "is": "a minimum", "energy_eV": 0.35, "lengths_Å": {"Si124–C125": 3.09, "C125–Ta74": 3.84, "N134–Ta79": 2.26}, "bonded_neighbours_Å": {"Ta74": "N116 2.04, N86 2.17, N89 2.21, N85 2.33, N90 2.33, N58 2.58", "Ta79": "N91 2.17, N95 2.22, N63 2.23, N134 2.26, N94 2.39", "Si124": "N90 1.72, N134 1.90, C129 1.89, Ta75 2.62", "C125": "H126 1.09, H127 1.09, H128 1.14, Ta75 2.33, Ta71 2.62", "N134": "C135 1.47, C133 1.47, Si124 1.90, Ta79 2.26"}, "bader_charges_e": {"Ta74": 2.09, "Ta79": 1.65, "Si124": 1.92, "C125": -0.4, "N134": -1.43}, "moments_muB": {"cell": 0.26, "Ta74": 0.0, "Ta79": 0.0, "Si124": 0.0, "C125": 0.0, "N134": 0.0}, "work_function_eV": 2.54, "dipole_e_Å": 0.97, "other_bonds_since_the_reactants": "Ta71–C125, Ta71–H128, Ta75–Si124 and Ta75–C125 formed, and Ta75–N90 and Ta79–N90 parted"}], "vibrations_at_its_top": {"method": "r²SCAN+rVV10, harmonic, with imaginary wavenumbers written as negative", "moving_atoms": "CH3SiTa", "zero_point_energy_less_the_reactants_eV": -0.06, "wavenumbers_per_cm": [3132, 3036, 2751, 1428, 1398, 1179, 733, 626, 592, 434, 411, 355, 278, 217, 164, 137, 129, -247]}, "positions_Å": {"the saddle": "N58 10.84 7.63 8.14; N63 13.98 10.70 8.06; Ta74 10.92 7.83 10.50; Ta75 10.93 10.78 10.52; Ta79 13.88 10.83 10.28; N85 9.30 6.19 10.31; N86 9.20 9.23 10.33; N89 12.39 6.19 10.45; N90 12.57 9.19 11.31; N91 12.33 12.47 10.42; N94 15.54 9.28 10.37; N95 15.49 12.41 10.35; N116 10.79 7.47 12.55; Si124 12.27 10.22 12.65; C125 10.03 10.68 12.71; H126 9.84 9.71 13.17; H127 10.22 11.42 13.49; H128 9.07 11.00 12.26; C129 12.18 9.74 14.46; C133 14.99 10.50 13.26; N134 13.85 11.15 12.58; C135 13.73 12.53 13.08", "the path's end": "N58 10.92 7.65 8.18; N63 13.93 10.68 8.04; Ta71 7.75 10.88 10.27; Ta74 10.93 7.79 10.75; Ta75 10.66 10.80 10.51; Ta79 13.90 11.00 10.24; N85 9.31 6.17 10.32; N86 9.24 9.09 10.30; N89 12.36 6.14 10.40; N90 12.88 8.37 11.89; N91 12.31 12.47 10.41; N94 15.54 9.28 10.40; N95 15.55 12.47 10.39; N116 10.47 7.37 12.69; Si124 12.22 9.87 12.40; C125 9.29 10.85 12.39; H126 9.29 9.93 12.96; H127 9.67 11.66 13.02; H128 8.19 11.14 12.36; C129 11.76 9.87 14.24; C133 14.90 10.39 13.20; N134 13.76 10.98 12.50; C135 13.46 12.28 13.10"}, "notes_on_the_results": {"doubts": ["The single point of the surface before the step, whose energy is the one used, lies 0.05 eV below the run that made its structure, so the two are probably in different electronic states.", "The program warned of the electronic state or energy of the surface before the step (changed order).", "The single point of the path's start, whose energy is the one used, lies 0.05 eV below the run that made its structure, so the two are probably in different electronic states.", "The program warned of the electronic state or energy of the path's start (changed order).", "The single point of the saddle has a force of 0.16 eV/Å, where the run that made its structure had 0.02. That run had no spin, and the single point has moments.", "The single point of the path's end has a force of 0.16 eV/Å, where the run that made its structure had 0.02. That run had no spin, and the single point has moments.", "The program warned of the electronic state or energy of the path's end (changed order)."]}}], "rates": {"about": "Rates are by transition-state theory, from each named method's energies on r²SCAN+rVV10's structures, with a value for each temperature. The spread is the range of the methods' logarithms. rev-vdW-DF2 and optB88-vdW are close kin, so their agreement shows little. Gases are ideal, with their translation, rigid rotation, symmetry number and spin. Calculated vibrations are r²SCAN+rVV10's harmonic ones, of the whole molecule and of the surface's light atoms that it engages. A small imaginary one counts as real, and any under 50 cm⁻¹ is raised to that. Estimated vibrations come from a rule of ours, which turns a gas's rigid motions into soft vibrations and is fitted to calculated ones, so their prefactors are only typical ones. On 919 calculated states, most of them outside that fit, it misses the free energy's thermal part by 12% on average (about 13-fold in a rate at 280 °C), and by far more with bulky ligands, so it's shifted to match a like calculated state where there is one. “At once” marks a constant over kT/h, about 10¹³ s⁻¹, where this theory fails and no spread is given. A reaction's rate is how fast an unreacted site is converted for good, if that were its only reaction. A product can fall back until its by-product leaves, or until a further step uses it up, which is assumed to take a second. Only the time that a site spends unreacted is counted, so a rate can exceed that step's. Tunnelling, other conformers and a weakly bound molecule's free gliding are left out, so the spread isn't the whole error. These are single steps on an ideal face, and not rates of growth.", "celsius": [150, 250, 350, 450], "reactions": [{"equation": "C₄H₁₂NSi* → CH₃* + C₃H₉NSi*", "note": "By r²SCAN+rVV10 at 250 °C its product mostly falls back, so its rate rests on the assumed further step, and would be higher if that is quicker, as when its parts move apart on the metal or one of them desorbs.", "vibrations": "calculated and estimated", "over_its_transition_state": {"log10_prefactor_per_second_at_250_C": 12.8, "arrhenius_activation_energy_eV_at_250_C": {"r²SCAN+rVV10": 1.52, "rev-vdW-DF2": 1.43, "optB88-vdW": 1.51}, "log10_rate_constant_per_second": {"r²SCAN+rVV10": [-5.2, -1.8, 0.6, 2.3], "rev-vdW-DF2": [-4.1, -0.9, 1.3, 2.9], "optB88-vdW": [-5.1, -1.7, 0.7, 2.3], "spread": [1.1, 0.9, 0.7, 0.6]}}, "log10_reverse_rate_constant_per_second": {"r²SCAN+rVV10": [-1.4, 1.4, 3.4, 4.8], "rev-vdW-DF2": [1.2, 3.5, 5.1, 6.3], "optB88-vdW": [0.2, 2.8, 4.5, 5.7], "spread": [2.6, 2.1, 1.7, 1.5]}, "log10_rate_of_first_reaching_its_product_per_site_per_second": {"r²SCAN+rVV10": [-5.2, -1.8, 0.6, 2.3], "rev-vdW-DF2": [-4.1, -0.9, 1.3, 2.9], "optB88-vdW": [-5.1, -1.7, 0.7, 2.3], "spread": [1.1, 0.9, 0.7, 0.6]}, "log10_rate_per_site_per_second": {"r²SCAN+rVV10": [-5.3, -3.2, -2.8, -2.5], "rev-vdW-DF2": [-5.4, -4.4, -3.8, -3.4], "optB88-vdW": [-5.5, -4.4, -3.8, -3.4], "spread": [0.2, 1.2, 1.0, 0.9]}}]}, "notes_on_the_results": {"doubts": ["In C₄H₁₂NSi* → CH₃* + C₃H₉NSi* nothing was followed to the gas. Its products lie where the path ended, which may be far above their lowest places. So the molecule may decompose nearly as fast as it crosses that top.", "The single point of the surface alone, whose energy is the one used, lies 0.05 eV below the run that made its structure, so the two are probably in different electronic states.", "The program warned of the electronic state or energy of the surface alone (changed order)."]}, "run_times": ["r²SCAN+rVV10 relaxation, with the learned potential PET-MAD choosing the steps (150 atoms): 585 s on 16 vCPUs (AMD EPYC).", "r²SCAN+rVV10 single point, with a search for lower electronic states, 4 runs (150 atoms): 4,573 to 6,141 s each on 32 vCPUs (AMD EPYC).", "search for the step's paths with the learned potential PET-MAD and D3(BJ) (150 atoms): 2,754 s on 32 vCPUs (AMD EPYC).", "r²SCAN+rVV10 search for saddles and their ends in the DFT code, with the learned potential PET-MAD choosing the steps (150 atoms): 8,576 s on 16 vCPUs (Intel Xeon).", "rev-vdW-DF2 single point, with a search for lower electronic states (150 atoms): 443 s on 32 vCPUs (AMD EPYC).", "optB88-vdW single point, with a search for lower electronic states (150 atoms): 436 s on 32 vCPUs (AMD EPYC).", "RPBE single point, with a search for lower electronic states (150 atoms): 1,612 s on 32 vCPUs (Intel Xeon).", "rev-vdW-DF2 single points on 2 structures in the DFT code, with a search for lower electronic states (150 atoms): 1,357 s on 32 vCPUs (Intel Xeon).", "optB88-vdW single points on 2 structures in the DFT code, with a search for lower electronic states (150 atoms): 1,454 s on 32 vCPUs (Intel Xeon).", "RPBE single points on 2 structures in the DFT code, with a search for lower electronic states (150 atoms): 2,607 s on 32 vCPUs (AMD EPYC).", "r²SCAN+rVV10 force constants by finite differences in the DFT code, 4 runs (150 atoms): 816 to 13,055 s each on 16 vCPUs (AMD EPYC, Intel Xeon)."]}